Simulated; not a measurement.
{"formula": "Hg3GeO2F6", "space_group": "P-3m1", "property": "Bader charges", "method": {"name": "r²SCAN+rVV10, with Bader's analysis of the density", "program": "our DFT code", "known_error": "In our tests on over 100 crystals, our DFT code's and VASP's mean charges of an element differed by 0.01 e in the median, and by about 0.3 e at most, in perchlorates, where our DFT code's match a calculation with all the electrons."}, "notes": ["A Bader charge is not an oxidation state: in a salt it's usually smaller, and in an alloy it also counts how the atoms share the space.", "Our own script averages the atoms' charges, and gives any maximum of the density on a bond between two like atoms of a non-metal or metalloid to those atoms.", "The values leave out spin–orbit coupling.", "The remaining notes are on the crystal's structure and ground state.", "The gap of a halide in r²SCAN+rVV10 is typically 25 to 35% too narrow, by our tests."], "structure": {"cell": {"a": 6.804, "c": 4.783}, "sites": [["Hg", "3e", 0.5, 0, 0], ["Ge", "1b", 0, 0, 0.5], ["O", "2d", "1/3", "2/3", 0.1221], ["F", "6i", 0.1261, 0.8739, 0.7138]], "relaxed_in": "r²SCAN+rVV10", "starting_structure": "a calculated one, made by putting other elements into a structure from the Materials Project or the Crystallography Open Database and relaxing it with the learned potential PET-OMat"}, "values": {"mean_charges_e": {"Hg": 1.17, "Ge": 2.8, "O": -0.9, "F": -0.75}, "mean_basin_volumes_Å3": {"Hg": 21.8, "Ge": 5.5, "O": 15.1, "F": 14.6}}, "ground_state": {"method": "r²SCAN+rVV10", "program": "our DFT code", "energy_above_hull_meV_per_atom": 0, "magnetic_order": "none"}, "run_times": {"this_property": ["Our DFT code, r²SCAN+rVV10 single point with Bader charges (12 atoms, 243 k-points): 19 s on 4 vCPUs (AMD EPYC)."]}}